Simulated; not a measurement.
{"formula": "Mg8AuZn2", "space_group": "Immm", "property": "orbital make-up of the electronic states", "method": {"name": "r²SCAN, with Löwdin's projections of the states", "program": "our DFT code", "known_error": "In our tests on 61 crystals, our DFT code and VASP agreed within 0.05 eV on a centre and 1 point on a share nine times in ten, but another choice of orbitals often changes a share by 10 to 60% of itself, and typically moves a centre by 0.1 eV, or by 0.3 for an early metal's d and 0.7 for a metal's p."}, "notes": ["Our DFT code projects the states on free atoms' orbitals, made orthogonal by Löwdin's method, and our own script averages over energy, so counts and shares are approximate.", "A shell's centre is the mean energy of the middle 80% of its filled states, over all its element's atoms, and its marks are the means around their 10% and 90% points. Its count includes its share of the bonds, so a formally empty shell has one too.", "In our tests against measurement (in arXiv:1505.05245 and arXiv:2007.11150), r²SCAN put the d states of Zn and Cd 1.6 to 3.2 eV too high.", "Energies are from the Fermi level, and states are counted down to −12 eV, or −17 for Zn 3d. A shell may have gaps between its marks, so its centre is a mean and needn't be a level. Weight in a distant band can pull a mark far out, and the centre too.", "Densities of states are of both spins, and are converged to about 5%, except beside narrow peaks and in dips. Those at the Fermi level are averaged over about 0.1 eV, so beside a steep edge they take in its tail.", "These states are calculated without spin–orbit coupling, which would split Au 5d."], "caution": "Some of these results are doubtful; see the notes after them.", "structure": {"cell": {"a": 4.544, "b": 7.007, "c": 13.475}, "sites": [["Mg", "4g", 0, 0.2852, 0], ["Mg", "4i", 0, 0, 0.1596], ["Mg", "8l", 0, 0.2273, 0.3462], ["Au", "2b", 0, 0.5, 0.5], ["Zn", "4j", 0.5, 0, 0.3165]], "relaxed_in": "r²SCAN", "starting_structure": "a calculated one from the Alexandria database"}, "values": {"filled_shells": {"Au 5d": {"electrons_per_atom": 9.8, "centre_eV": -5.21, "lower_mark_eV": -5.5, "upper_mark_eV": -4.6}, "Zn 3d": {"electrons_per_atom": 10.0, "centre_eV": -7.57, "lower_mark_eV": -7.6, "upper_mark_eV": -7.5}}, "states_at_the_fermi_level_per_eV_per_atom": 0.27, "mean_states_per_eV_per_atom_in_ranges_from_the_fermi_level": {"−1.5 to 0 eV": 0.33, "−0.3 to 0 eV": 0.27, "0 to 0.3 eV": 0.28, "0 to 1.5 eV": 0.31}, "shares_at_the_fermi_level_percent": {"Au 5d": 1, "the rest": 99}, "states_at_the_fermi_level_per_eV_per_atom_of_its_element": {"Au 5d": 0.025, "Zn 3d": 0.003}}, "ground_state": {"method": "r²SCAN", "program": "our DFT code", "energy_above_hull_meV_per_atom": 40, "magnetic_order": "none"}, "notes_on_the_results": {"notes": ["Within 1.5 eV of the Fermi level the density of states, per eV and atom and averaged over about 0.1 eV, is highest (0.40) at +1.45 eV. Within 1.5 eV of the Fermi level it is lowest (0.26) at −0.15 eV.", "The rest of the states lies in shells that aren't named, such as most elements' outer s, or in no orbital, as between the atoms. At the Fermi level it is so large that the named shells are a poor description. Most metals' empty p shells aren't projected on, so their neighbours' counts and shares take in part of that weight."]}, "run_times": {"this_property": ["Our DFT code, r²SCAN single point with density of states (11 atoms, 8×8×8 k-mesh, 15×15×15 k-mesh for the density of states): 27 s on 16 vCPUs (AMD EPYC)."]}}